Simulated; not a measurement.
{"series": "Capture at the (+1/0) level of defects on a site of O in rutile SnO₂", "what_changes": "the atom that is put in", "about": "These values are gathered from the members' own records, and the series may have further members that aren't given here. A pair of members is compared in the methods that have both. The methods disagree on it if two put it in opposite orders, each by more than any stated margin, and it's otherwise too close to tell if one is within that margin. Signs are counted likewise. A percentage is null where the mean size is within the margin. Agreement between methods doesn't show that they're right.", "quantities": [{"quantity": "the level above the valence band, in eV", "methods_and_checks": ["DFT, in supercells of 120 to 224 sites, with the screened hybrid HSE06, r²SCAN with 1/ε∞ of exact exchange (DD-r²SCAN), the middle-range hybrid HISS and plain r²SCAN. Each has its own band edges and its own curves, along the line between the two charges' minima. A small v is a vacancy. HSE06's levels passed their lab check, missing 55 measured ones, mostly in Si, Ge and GaN, by 0.13 eV on average (10% of the gap), while HISS's and r²SCAN's failed it. HSE06's differences within a host missed by 0.14 eV, nearly their own mean size, its only three in oxides were about 0.4 eV too shallow, and no gate oxide or silicon nitride was checked."], "members": [{"member": "v_O", "HSE06": 2.48, "DD-r²SCAN": 3.13, "HISS": 3.26, "r²SCAN": 1.53}, {"member": "N_O", "note": "+1 is never the stable charge. It's outside the gap in r²SCAN.", "HSE06": 0.32, "DD-r²SCAN": 0.91, "HISS": 0.95, "r²SCAN": -0.42}, {"member": "S_O", "note": "+1 is never the stable charge.", "HSE06": 1.07, "DD-r²SCAN": 1.65, "HISS": 1.68, "r²SCAN": 0.35}], "agreement": {"margin": 0.03, "all methods": {"on_each_member's_sign": {"agree": 2, "disagree": 1}, "on_each_pair's_order": {"agree": 3, "disagree": 0}}, "DD-r²SCAN against HSE06": {"on_each_member's_sign": {"agree": 3, "disagree": 0}, "on_each_pair's_order": {"agree": 3, "disagree": 0}, "mean_difference": 0.607, "mean_absolute_difference_as_percent_of_the_mean_size": 47.0, "mean_absolute_difference_in_changes_between_members_as_percent_of_their_mean_size": 3.2}, "HISS against HSE06": {"on_each_member's_sign": {"agree": 3, "disagree": 0}, "on_each_pair's_order": {"agree": 3, "disagree": 0}, "mean_difference": 0.673, "mean_absolute_difference_as_percent_of_the_mean_size": 52.2, "mean_absolute_difference_in_changes_between_members_as_percent_of_their_mean_size": 7.9}, "r²SCAN against HSE06": {"on_each_member's_sign": {"agree": 2, "disagree": 1}, "on_each_pair's_order": {"agree": 3, "disagree": 0}, "mean_difference": -0.803, "mean_absolute_difference_as_percent_of_the_mean_size": 62.3, "mean_absolute_difference_in_changes_between_members_as_percent_of_their_mean_size": 10.6}}}, {"quantity": "the mean of the two charges' relaxation energies, in eV", "methods_and_checks": ["DFT, in supercells of 120 to 224 sites, with the screened hybrid HSE06, r²SCAN with 1/ε∞ of exact exchange (DD-r²SCAN), the middle-range hybrid HISS and plain r²SCAN. Each has its own band edges and its own curves, along the line between the two charges' minima. A small v is a vacancy. These missed their lab check: 20 in HSE06, mostly in GaN, were too large by 0.17 eV on average (53% of their mean), as an offset and not a factor, though changes within a host were good to 28%."], "members": [{"member": "v_O", "note": "HSE06's and r²SCAN's rest on an extended curve.", "HSE06": 0.82, "DD-r²SCAN": 0.9, "HISS": 0.98, "r²SCAN": 0.74}, {"member": "N_O", "note": "+1 is never the stable charge. HSE06's rests on an extended curve.", "HSE06": 1.12, "DD-r²SCAN": 1.26, "HISS": 1.41}, {"member": "S_O", "note": "+1 is never the stable charge. r²SCAN's rests on an extended curve.", "HSE06": 0.85, "DD-r²SCAN": 0.89, "HISS": 0.94, "r²SCAN": 0.71}], "agreement": {"margin": 0.03, "all methods": {"on_each_member's_sign": {"agree": 3, "disagree": 0}, "on_each_pair's_order": {"agree": 2, "disagree": 0, "too_close_to_tell": 1}}, "DD-r²SCAN against HSE06": {"on_each_member's_sign": {"agree": 3, "disagree": 0}, "on_each_pair's_order": {"agree": 2, "disagree": 0, "too_close_to_tell": 1}, "mean_difference": 0.0867, "mean_absolute_difference_as_percent_of_the_mean_size": 9.3, "mean_absolute_difference_in_changes_between_members_as_percent_of_their_mean_size": 33.3}, "HISS against HSE06": {"on_each_member's_sign": {"agree": 3, "disagree": 0}, "on_each_pair's_order": {"agree": 2, "disagree": 0, "too_close_to_tell": 1}, "mean_difference": 0.18, "mean_absolute_difference_as_percent_of_the_mean_size": 19.4, "mean_absolute_difference_in_changes_between_members_as_percent_of_their_mean_size": 66.7}, "r²SCAN against HSE06": {"on_each_member's_sign": {"agree": 2, "disagree": 0}, "on_each_pair's_order": {"agree": 0, "disagree": 0, "too_close_to_tell": 1}, "mean_difference": -0.11, "mean_absolute_difference_as_percent_of_the_mean_size": 13.2, "mean_absolute_difference_in_changes_between_members_as_percent_of_their_mean_size": 200.0}}}, {"quantity": "the classical barrier to capturing an electron, in eV, where the level is in the gap and the curves give one under 2.5", "methods_and_checks": ["DFT, in supercells of 120 to 224 sites, with the screened hybrid HSE06, r²SCAN with 1/ε∞ of exact exchange (DD-r²SCAN), the middle-range hybrid HISS and plain r²SCAN. Each has its own band edges and its own curves, along the line between the two charges' minima. A small v is a vacancy. These missed their lab check: half of 16 in HSE06 were 0.12 to 2.3 eV where the measured activation energy is under 0.09, so a high one doesn't show that the real capture is slow."], "members": [{"member": "v_O", "note": "HSE06's and DD-r²SCAN's rest on an extended curve.", "HSE06": 0.04, "DD-r²SCAN": 0.0, "HISS": 0.0, "r²SCAN": 0.07}, {"member": "N_O", "note": "+1 is never the stable charge. HSE06's rests on an extended curve."}, {"member": "S_O", "note": "+1 is never the stable charge."}]}, {"quantity": "the classical barrier to capturing a hole, in eV, where the level is in the gap and the curves give one under 2.5", "methods_and_checks": ["DFT, in supercells of 120 to 224 sites, with the screened hybrid HSE06, r²SCAN with 1/ε∞ of exact exchange (DD-r²SCAN), the middle-range hybrid HISS and plain r²SCAN. Each has its own band edges and its own curves, along the line between the two charges' minima. A small v is a vacancy. These missed their lab check: half of 16 in HSE06 were 0.12 to 2.3 eV where the measured activation energy is under 0.09, so a high one doesn't show that the real capture is slow."], "members": [{"member": "v_O"}, {"member": "N_O", "note": "+1 is never the stable charge.", "DD-r²SCAN": 0.01, "HISS": 0.02}, {"member": "S_O", "note": "+1 is never the stable charge. r²SCAN's rests on an extended curve.", "HSE06": 0.02, "r²SCAN": 0.04}]}]}